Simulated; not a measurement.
{"material": "TiSi on H-terminated diamond(110)", "family": "contacts to diamond", "design": {"semiconductor": "diamond", "face": "(110)", "contact": "TiSi", "termination": "H"}, "name": "TiSi on H-terminated diamond(110)", "semiconductor": "diamond", "semiconductor_face": "(110)", "contact": "TiSi", "contact_structure": "FeB type", "contact_space_group": "Pnma", "spin": "none, so any magnetic order is left out", "terminating_element": "H", "segregated_element": null, "method": "Periodic cells of alternating semiconductor and contact, each with two interfaces and its own orientation of the contact, which takes the strain. The learned potential PET-MAD chose each cell's endings and arrangement. Our DFT code then relaxed all but the semiconductor's middle in r²SCAN (PAW, 480 eV). A barrier joins r²SCAN's Fermi level to the bulk's HSE06 band edges through the electrostatic potential in that middle, with spin–orbit coupling in the valence edge. It and the interface energy are means of the cell's two interfaces. The interface energy is against the bulk semiconductor and the strained contact, whose strain energy is the learned potential's, at the chemical potentials given, which are in the middle of any range that is left free, and against the pure element for any added atoms. That with no reservoir has each cell at the potentials that favour it least, of those that the two crystals allow. A relaxation has settled once its forces are under 0.12 eV/Å and the next step promises under 0.03 eV, or once they are under 0.35 eV/Å and two steps have gained under 0.03 eV.", "check_against_measurements": {"summary": "This method failed its comparison with measurements on such contacts. Against published hole barriers of 38 contacts on bare or terminated diamond, it was 0.62 eV off (root mean square), and 0.31 eV too high on average. The difference between two contacts or terminations was 0.66 eV off, which ties with the 0.67 eV of predicting none. Compounds and interface energies are unchecked. That comparison came before terminated faces were made to keep their order, and a rerun of most of those cases was no better. The calculated gap is 5.30 eV, against a measured 5.47 (as quoted by Baumann and Nemanich, Journal of Applied Physics 83, 2072, 1998). So these values are this method's, and aren't known to be a real contact's.", "properties": {}}, "notes": ["every interface is clean and at 0 K; the search lets the outer 3 to 4 Å of each crystal mix, which for a reactive metal can take up most or all of the contact, as that may be only 11 Å thick", "the search is short and can miss the lowest arrangement, and the barriers have no image lowering or band bending", "the k-mesh is shifted to leave out the zone's centre, so states at a band's very edge aren't sampled; a negative barrier means that the Fermi level lies in the band, and its size is rough", "VASP supplied the band edges' small steps from the k-mesh to the true extrema, and the spin–orbit shift", "each face has one terminating atom for each of its outer atoms, and the search favoured arrangements that keep that layer on it under the contact"], "caution": "Some of these results are doubtful; see the notes after them.", "electron_barrier_eV": 4.77, "hole_barrier_eV": 0.53, "hse06_band_gap_eV": 5.3, "interface_energy_J_per_m2": 1.36, "interface_energy_with_no_reservoir_J_per_m2": 1.64, "values_are": "means over the cells", "cells_without_a_result": 0, "barrier_standard_error_eV": 0.1, "barrier_standard_error_is": "from these cells' scatter", "chemical_potentials_against_the_elements_eV": {"C": 0.0, "Ti": -0.8, "Si": -0.8}, "cells": [{"contact_face": "(110)", "contact_strains_percent": [0.9, -4.4], "area_angstrom2": 35.9, "formula": "C112H16Si16Ti16", "electron_barrier_eV": 4.88, "hole_barrier_eV": 0.42, "interface_energy_J_per_m2": 0.94, "rough_electron_barriers_at_the_semiconductors_upper_and_lower_faces_from_the_field_in_its_middle_eV": [4.96, 4.8], "k_mesh": [6, 4, 1], "largest_force_eV_per_angstrom": 0.27, "relaxation_settled": true, "thickest_mixed_layer_angstrom": 0.0, "contact_atoms": 32, "contact_atoms_over_3.6_angstrom_from_the_semiconductors": 32, "structure_from_the_learned_potential": {"lattice_angstrom": [[5.035, 0.0, 0.0], [0.0, 7.121, 0.0], [-1.47, 1.243, 35.381]], "species": ["Ti", "Ti", "Si", "Si", "Ti", "Ti", "Si", "Si", "Ti", "H", "H", "H", "H", "H", "H", "H", "H", "C", "C", "C", "C", "C", "C", "C", "C", "C", "C", "C", "C", "C", "C", "C", "C", "C", "C", "C", "C", "C", "C", "C", "C", "C", "C", "C", "C", "C", "C", "C", "C", "C", "C", "C", "C", "C", "C", "C", "C", "C", "C", "C", "C", "C", "C", "C", "C", "C", "C", "C", "C", "C", "C", "C", "C", "C", "C", "C", "C", "C", "C", "C", "C", "C", "C", "C", "C", "C", "C", "C", "C", "C", "C", "C", "C", "C", "C", "C", "C", "C", "C", "C", "C", "C", "C", "C", "C", "C", "C", "C", "C", "C", "C", "C", "C", "C", "C", "C", "C", "C", "C", "C", "C", "C", "C", "C", "C", "C", "C", "C", "C", "H", "H", "H", "H", "H", "H", "H", "H", "Ti", "Si", "Si", "Ti", "Ti", "Si", "Si", "Ti", "Ti", "Si", "Si", "Ti", "Ti", "Si", "Si", "Ti", "Ti", "Si", "Si", "Ti", "Ti", "Si", "Si"], "cartesian_positions_angstrom": [[1.365, 3.883, -15.982], [0.1, 1.173, -15.533], [2.582, 1.833, -15.155], [0.053, 5.991, -14.563], [2.614, 6.56, -14.492], [3.896, 3.834, -14.022], [1.452, 4.545, -13.347], [3.793, 1.382, -13.13], [1.256, 2.077, -13.1], [5.028, 3.252, -10.323], [0.005, 6.803, -10.33], [1.262, 4.771, -10.33], [3.777, 4.773, -10.323], [2.52, 6.796, -10.334], [1.255, 1.198, -10.325], [2.516, 3.253, -10.322], [3.771, 1.202, -10.32], [-0.008, 2.653, -9.406], [0.002, 6.215, -9.407], [3.775, 5.365, -9.404], [1.258, 5.359, -9.41], [3.77, 1.799, -9.404], [2.514, 6.215, -9.408], [2.514, 2.655, -9.405], [1.253, 1.805, -9.406], [-0.01, 3.565, -8.18], [1.257, 0.887, -8.178], [3.774, 0.89, -8.175], [1.25, 4.447, -8.18], [3.769, 4.451, -8.177], [-0.004, 0.005, -8.175], [2.517, 7.125, -8.178], [2.511, 3.566, -8.175], [1.252, 5.336, -6.918], [-0.002, 2.677, -6.918], [-0.004, 6.232, -6.918], [2.518, 2.673, -6.917], [3.771, 5.343, -6.918], [3.777, 1.781, -6.917], [1.258, 1.783, -6.918], [2.51, 6.232, -6.92], [1.258, 4.448, -5.658], [2.518, 3.563, -5.66], [-0.004, 7.122, -5.66], [5.033, 3.562, -5.657], [3.775, 4.452, -5.661], [2.514, 0.0, -5.659], [3.774, 0.891, -5.659], [1.254, 0.891, -5.66], [1.256, 5.34, -4.403], [3.776, 5.342, -4.402], [2.511, 2.673, -4.405], [5.035, 6.232, -4.404], [3.77, 1.784, -4.403], [2.514, 6.23, -4.401], [1.254, 1.782, -4.402], [5.031, 2.671, -4.402], [0.0, 0.0, -3.147], [3.777, 4.451, -3.147], [0.0, 3.561, -3.147], [3.777, 0.89, -3.147], [2.518, 0.0, -3.147], [1.259, 4.451, -3.147], [2.518, 3.561, -3.147], [1.259, 0.89, -3.147], [1.259, 1.78, -1.888], [0.0, 6.231, -1.888], [1.259, 5.341, -1.888], [0.0, 2.67, -1.888], [3.777, 1.78, -1.888], [2.518, 6.231, -1.888], [3.777, 5.341, -1.888], [2.518, 2.67, -1.888], [2.518, 3.561, -0.629], [1.259, 0.89, -0.629], [2.518, 0.0, -0.629], [1.259, 4.451, -0.629], [0.0, 3.561, -0.629], [3.777, 0.89, -0.629], [0.0, 0.0, -0.629], [3.777, 4.451, -0.629], [3.777, 5.341, 0.629], [2.518, 2.67, 0.629], [3.777, 1.78, 0.629], [2.518, 6.231, 0.629], [1.259, 5.341, 0.629], [0.0, 2.67, 0.629], [1.259, 1.78, 0.629], [0.0, 6.231, 0.629], [0.0, 0.0, 1.888], [3.777, 4.451, 1.888], [0.0, 3.561, 1.888], [3.777, 0.89, 1.888], [2.518, 0.0, 1.888], [1.259, 4.451, 1.888], [2.518, 3.561, 1.888], [1.259, 0.89, 1.888], [1.259, 1.78, 3.147], [0.0, 6.231, 3.147], [1.259, 5.341, 3.147], [0.0, 2.67, 3.147], [3.777, 1.78, 3.147], [2.518, 6.231, 3.147], [3.777, 5.341, 3.147], [2.518, 2.67, 3.147], [1.258, 4.452, 4.405], [2.514, 0.0, 4.405], [1.254, 0.89, 4.404], [2.518, 3.563, 4.402], [3.776, 4.451, 4.402], [-0.001, 3.561, 4.406], [3.774, 0.889, 4.402], [5.032, -0.002, 4.403], [2.513, 2.67, 5.66], [1.259, 5.344, 5.664], [2.516, 6.227, 5.664], [-0.004, 2.665, 5.664], [3.774, 5.343, 5.661], [3.77, 1.787, 5.661], [-0.001, 6.225, 5.663], [1.256, 1.785, 5.662], [3.774, 4.433, 6.893], [2.513, 3.581, 6.891], [3.774, 0.869, 6.887], [1.254, 4.434, 6.894], [-0.003, 3.578, 6.898], [2.511, 0.022, 6.892], [-0.002, 0.018, 6.894], [1.254, 0.877, 6.891], [3.778, 1.489, 7.796], [3.776, 5.025, 7.811], [2.51, 6.54, 7.806], [1.253, 5.023, 7.815], [2.511, 2.995, 7.814], [1.257, 1.478, 7.803], [-0.003, 2.991, 7.822], [-0.005, 6.542, 7.812], [3.769, 0.528, 10.573], [1.232, 1.222, 10.593], [3.571, 5.18, 10.809], [1.126, 5.891, 11.49], [2.404, 3.167, 11.958], [4.965, 3.737, 12.034], [2.437, 0.774, 12.626], [4.917, 1.43, 13.0], [3.653, 5.843, 13.451], [1.045, 6.525, 13.929], [3.616, 3.474, 14.155], [1.132, 4.14, 14.548], [2.417, 1.442, 15.09], [5.004, 2.11, 15.481], [2.496, 6.162, 15.775], [4.933, 6.847, 16.193], [3.651, 4.12, 16.656], [1.052, 4.809, 17.076], [3.58, 1.738, 17.367], [1.132, 2.405, 17.758], [2.414, 6.829, 18.299], [4.967, 0.374, 18.694], [2.503, 4.447, 18.921]]}, "structure_relaxed_in_r2scan": {"lattice_angstrom": [[5.035, 0.0, 0.0], [0.0, 7.121, 0.0], [-1.46, 1.173, 35.348]], "species": ["Ti", "Ti", "Si", "Si", "Ti", "Ti", "Si", "Si", "Ti", "H", "H", "H", "H", "H", "H", "H", "H", "C", "C", "C", "C", "C", "C", "C", "C", "C", "C", "C", "C", "C", "C", "C", "C", "C", "C", "C", "C", "C", "C", "C", "C", "C", "C", "C", "C", "C", "C", "C", "C", "C", "C", "C", "C", "C", "C", "C", "C", "C", "C", "C", "C", "C", "C", "C", "C", "C", "C", "C", "C", "C", "C", "C", "C", "C", "C", "C", "C", "C", "C", "C", "C", "C", "C", "C", "C", "C", "C", "C", "C", "C", "C", "C", "C", "C", "C", "C", "C", "C", "C", "C", "C", "C", "C", "C", "C", "C", "C", "C", "C", "C", "C", "C", "C", "C", "C", "C", "C", "C", "C", "C", "C", "C", "C", "C", "C", "C", "C", "C", "C", "H", "H", "H", "H", "H", "H", "H", "H", "Ti", "Si", "Si", "Ti", "Ti", "Si", "Si", "Ti", "Ti", "Si", "Si", "Ti", "Ti", "Si", "Si", "Ti", "Ti", "Si", "Si", "Ti", "Ti", "Si", "Si"], "cartesian_positions_angstrom": [[1.364, 3.89, -15.957], [0.103, 1.2, -15.48], [2.574, 1.845, -15.122], [0.05, 5.983, -14.547], [2.617, 6.575, -14.442], [3.87, 3.835, -13.956], [1.456, 4.545, -13.328], [3.8, 1.381, -13.126], [1.289, 2.087, -13.024], [5.025, 3.252, -10.332], [-0.011, 6.795, -10.343], [1.254, 4.762, -10.328], [3.775, 4.769, -10.342], [2.511, 6.796, -10.341], [1.266, 1.195, -10.339], [2.531, 3.243, -10.336], [3.776, 1.195, -10.322], [-0.004, 2.651, -9.417], [-0.004, 6.21, -9.422], [3.776, 5.354, -9.42], [1.256, 5.358, -9.414], [3.776, 1.794, -9.41], [2.518, 6.208, -9.421], [2.521, 2.649, -9.418], [1.259, 1.802, -9.419], [0.003, 3.561, -8.185], [1.259, 0.88, -8.191], [3.776, 0.88, -8.185], [1.262, 4.443, -8.187], [3.78, 4.444, -8.189], [-0.002, -0.002, -8.192], [2.518, 7.117, -8.19], [2.522, 3.562, -8.188], [1.263, 5.341, -6.927], [0.001, 2.667, -6.923], [0.002, 6.231, -6.926], [2.518, 2.67, -6.926], [3.78, 5.337, -6.927], [3.776, 1.775, -6.927], [1.26, 1.776, -6.926], [2.523, 6.23, -6.923], [1.262, 4.45, -5.667], [2.522, 3.558, -5.664], [0.002, 7.122, -5.667], [5.039, 3.559, -5.667], [3.781, 4.45, -5.665], [2.518, 0.001, -5.667], [3.776, 0.892, -5.664], [1.261, 0.891, -5.663], [1.259, 5.34, -4.407], [3.776, 5.341, -4.407], [2.522, 2.668, -4.403], [5.036, 6.231, -4.406], [3.781, 1.78, -4.405], [2.518, 6.232, -4.408], [1.261, 1.782, -4.405], [5.038, 2.672, -4.407], [0.0, 0.0, -3.147], [3.777, 4.451, -3.147], [0.0, 3.561, -3.147], [3.777, 0.89, -3.147], [2.518, 0.0, -3.147], [1.259, 4.451, -3.147], [2.518, 3.561, -3.147], [1.259, 0.89, -3.147], [1.259, 1.78, -1.888], [0.0, 6.231, -1.888], [1.259, 5.341, -1.888], [0.0, 2.67, -1.888], [3.777, 1.78, -1.888], [2.518, 6.231, -1.888], [3.777, 5.341, -1.888], [2.518, 2.67, -1.888], [2.518, 3.561, -0.629], [1.259, 0.89, -0.629], [2.518, 0.0, -0.629], [1.259, 4.451, -0.629], [0.0, 3.561, -0.629], [3.777, 0.89, -0.629], [0.0, 0.0, -0.629], [3.777, 4.451, -0.629], [3.777, 5.341, 0.629], [2.518, 2.67, 0.629], [3.777, 1.78, 0.629], [2.518, 6.231, 0.629], [1.259, 5.341, 0.629], [0.0, 2.67, 0.629], [1.259, 1.78, 0.629], [0.0, 6.231, 0.629], [0.0, 0.0, 1.888], [3.777, 4.451, 1.888], [0.0, 3.561, 1.888], [3.777, 0.89, 1.888], [2.518, 0.0, 1.888], [1.259, 4.451, 1.888], [2.518, 3.561, 1.888], [1.259, 0.89, 1.888], [1.259, 1.78, 3.147], [0.0, 6.231, 3.147], [1.259, 5.341, 3.147], [0.0, 2.67, 3.147], [3.777, 1.78, 3.147], [2.518, 6.231, 3.147], [3.777, 5.341, 3.147], [2.518, 2.67, 3.147], [1.26, 4.449, 4.402], [2.521, 0.003, 4.406], [1.262, 0.893, 4.407], [2.519, 3.563, 4.402], [3.776, 4.448, 4.401], [-0.0, 3.564, 4.403], [3.78, 0.891, 4.405], [5.039, 0.002, 4.406], [2.524, 2.671, 5.662], [1.262, 5.34, 5.664], [2.521, 6.224, 5.666], [0.003, 2.671, 5.664], [3.779, 5.344, 5.66], [3.781, 1.791, 5.668], [0.002, 6.224, 5.665], [1.263, 1.792, 5.664], [3.781, 4.43, 6.891], [2.522, 3.577, 6.896], [3.781, 0.872, 6.898], [1.26, 4.434, 6.901], [0.005, 3.579, 6.9], [2.518, 0.02, 6.896], [0.007, 0.021, 6.892], [1.262, 0.875, 6.886], [3.779, 1.472, 7.824], [3.781, 5.031, 7.802], [2.506, 6.536, 7.807], [1.256, 5.023, 7.822], [2.53, 2.98, 7.811], [1.264, 1.466, 7.804], [0.007, 2.987, 7.818], [0.021, 6.548, 7.81], [3.727, 0.558, 10.534], [1.216, 1.264, 10.636], [3.561, 5.222, 10.838], [1.147, 5.931, 11.467], [2.4, 3.191, 11.952], [4.967, 3.782, 12.054], [2.442, 0.801, 12.632], [4.913, 1.445, 12.99], [3.653, 5.877, 13.467], [1.061, 6.534, 13.925], [3.631, 3.489, 14.158], [1.149, 4.138, 14.551], [2.424, 1.448, 15.087], [5.009, 2.11, 15.485], [2.496, 6.16, 15.783], [4.947, 6.83, 16.188], [3.646, 4.11, 16.672], [1.062, 4.779, 17.076], [3.583, 1.709, 17.374], [1.133, 2.371, 17.773], [2.408, 6.802, 18.308], [4.961, 0.33, 18.7], [2.496, 4.406, 18.935]]}}, {"contact_face": "(100)", "contact_strains_percent": [0.9, -2.0], "area_angstrom2": 53.8, "formula": "C192H24Si34Ti30", "electron_barrier_eV": 4.87, "hole_barrier_eV": 0.43, "interface_energy_J_per_m2": 1.64, "k_mesh": [4, 4, 1], "largest_force_eV_per_angstrom": 0.18, "relaxation_settled": true, "thickest_mixed_layer_angstrom": 0.0, "contact_atoms": 64, "contact_atoms_over_3.6_angstrom_from_the_semiconductors": 64, "structure_from_the_learned_potential": {"lattice_angstrom": [[5.035, 3.561, 0.0], [-5.035, 7.121, 0.0], [0.829, 1.062, 43.269]], "species": ["Ti", "Ti", "Ti", "Ti", "Ti", "Ti", "Si", "Si", "Si", "Si", "Si", "H", "H", "H", "H", "H", "H", "H", "H", "H", "H", "H", "H", "C", "C", "C", "C", "C", "C", "C", "C", "C", "C", "C", "C", "C", "C", "C", "C", "C", "C", "C", "C", "C", "C", "C", "C", "C", "C", "C", "C", "C", "C", "C", "C", "C", "C", "C", "C", "C", "C", "C", "C", "C", "C", "C", "C", "C", "C", "C", "C", "C", "C", "C", "C", "C", "C", "C", "C", "C", "C", "C", "C", "C", "C", "C", "C", "C", "C", "C", "C", "C", "C", "C", "C", "C", "C", "C", "C", "C", "C", "C", "C", "C", "C", "C", "C", "C", "C", "C", "C", "C", "C", "C", "C", "C", "C", "C", "C", "C", "C", "C", "C", "C", "C", "C", "C", "C", "C", "C", "C", "C", "C", "C", "C", "C", "C", "C", "C", "C", "C", "C", "C", "C", "C", "C", "C", "C", "C", "C", "C", "C", "C", "C", "C", "C", "C", "C", "C", "C", "C", "C", "C", "C", "C", "C", "C", "C", "C", "C", "C", "C", "C", "C", "C", "C", "C", "C", "C", "C", "C", "C", "C", "C", "C", "C", "C", "C", "C", "C", "C", "C", "C", "C", "C", "C", "C", "C", "C", "C", "C", "C", "C", "C", "C", "C", "C", "C", "C", "C", "C", "C", "C", "C", "C", "H", "H", "H", "H", "H", "H", "H", "H", "H", "H", "H", "H", "Si", "Si", "Si", "Si", "Si", "Ti", "Ti", "Ti", "Ti", "Ti", "Ti", "Si", "Si", "Si", "Si", "Si", "Si", "Ti", "Ti", "Ti", "Ti", "Ti", "Ti", "Si", "Si", "Si", "Si", "Si", "Si", "Ti", "Ti", "Ti", "Ti", "Ti", "Ti", "Si", "Si", "Si", "Si", "Si", "Si", "Ti", "Ti", "Ti", "Ti", "Ti", "Ti", "Si", "Si", "Si", "Si", "Si", "Si"], "cartesian_positions_angstrom": [[-0.828, 1.296, -15.549], [0.938, 6.016, -15.552], [-2.456, 7.246, -15.485], [1.63, 3.039, -14.573], [0.114, 8.945, -14.551], [-1.62, 4.215, -14.511], [-0.827, 6.585, -13.692], [0.895, 0.618, -13.687], [2.527, 5.286, -13.501], [1.287, 7.234, -13.075], [-0.323, 2.466, -13.064], [1.264, 4.77, -10.326], [2.526, 6.812, -10.318], [-2.514, 6.808, -10.326], [2.524, 3.255, -10.324], [0.011, 10.376, -10.321], [1.263, 8.321, -10.323], [-1.248, 8.327, -10.327], [0.004, 6.817, -10.318], [1.263, 1.209, -10.325], [-1.248, 4.77, -10.329], [0.002, 3.256, -10.317], [3.783, 4.768, -10.322], [2.526, 2.655, -9.41], [2.526, 6.213, -9.405], [1.264, 5.362, -9.407], [0.009, 9.774, -9.408], [-1.251, 8.922, -9.411], [-2.512, 6.212, -9.41], [-3.769, 5.358, -9.409], [1.267, 1.802, -9.407], [-1.25, 1.8, -9.404], [0.004, 6.214, -9.407], [-1.251, 5.36, -9.409], [0.007, 2.654, -9.405], [-2.514, 3.565, -8.177], [-3.772, 8.011, -8.18], [5.041, 3.564, -8.177], [1.263, 4.448, -8.18], [1.263, 8.009, -8.179], [-2.513, 7.125, -8.182], [-1.255, 4.448, -8.18], [-1.255, 8.011, -8.181], [2.522, 3.566, -8.179], [3.782, 4.448, -8.178], [0.004, 3.564, -8.177], [0.003, 7.127, -8.179], [1.262, 1.78, -6.919], [2.52, 6.231, -6.919], [0.004, 9.792, -6.918], [1.261, 5.341, -6.922], [-1.254, 5.342, -6.921], [-1.255, 8.902, -6.92], [2.522, 2.672, -6.92], [-2.515, 6.233, -6.92], [1.262, 8.9, -6.92], [0.003, 2.673, -6.918], [3.78, 5.34, -6.919], [0.004, 6.235, -6.919], [-2.515, 3.558, -5.661], [2.52, 3.561, -5.663], [5.039, 3.559, -5.661], [1.261, 0.891, -5.662], [-2.516, 7.121, -5.662], [-1.257, 4.451, -5.664], [0.002, 7.123, -5.661], [-1.258, 8.013, -5.662], [1.262, 4.452, -5.663], [3.78, 4.45, -5.662], [0.003, 3.561, -5.661], [1.262, 8.011, -5.662], [-2.519, 6.232, -4.405], [2.519, 6.231, -4.404], [-0.001, 9.793, -4.404], [-0.001, 6.232, -4.405], [2.518, 2.672, -4.406], [0.002, 2.672, -4.404], [1.259, 5.342, -4.405], [-1.259, 8.903, -4.404], [-3.778, 5.342, -4.405], [-1.26, 5.342, -4.406], [1.26, 1.78, -4.405], [-1.257, 1.781, -4.405], [-2.518, 7.121, -3.147], [1.259, 8.011, -3.147], [2.518, 3.561, -3.147], [-3.777, 8.011, -3.147], [0.0, 3.561, -3.147], [3.777, 4.451, -3.147], [0.0, 7.121, -3.147], [-1.259, 4.451, -3.147], [0.0, 0.0, -3.147], [-1.259, 8.011, -3.147], [-2.518, 3.561, -3.147], [1.259, 4.451, -3.147], [-1.259, 8.902, -1.888], [-2.518, 6.231, -1.888], [3.777, 5.341, -1.888], [2.518, 2.67, -1.888], [1.259, 5.341, -1.888], [0.0, 2.67, -1.888], [-3.777, 5.341, -1.888], [0.0, 6.231, -1.888], [1.259, 1.78, -1.888], [0.0, 9.792, -1.888], [-1.259, 5.341, -1.888], [2.518, 6.231, -1.888], [0.0, 0.0, -0.629], [-1.259, 8.011, -0.629], [0.0, 3.561, -0.629], [3.777, 4.451, -0.629], [-2.518, 3.561, -0.629], [1.259, 4.451, -0.629], [-2.518, 7.121, -0.629], [1.259, 8.011, -0.629], [2.518, 3.561, -0.629], [1.259, 0.89, -0.629], [0.0, 7.121, -0.629], [-1.259, 4.451, -0.629], [1.259, 1.78, 0.629], [0.0, 9.792, 0.629], [1.259, 5.341, 0.629], [0.0, 2.67, 0.629], [-1.259, 5.341, 0.629], [2.518, 6.231, 0.629], [-1.259, 8.902, 0.629], [-2.518, 6.231, 0.629], [-1.259, 1.78, 0.629], [2.518, 2.67, 0.629], [-3.777, 5.341, 0.629], [0.0, 6.231, 0.629], [2.518, 3.561, 1.888], [1.259, 0.89, 1.888], [-2.518, 3.561, 1.888], [1.259, 4.451, 1.888], [0.0, 7.121, 1.888], [-1.259, 4.451, 1.888], [0.0, 0.0, 1.888], [-1.259, 8.011, 1.888], [0.0, 3.561, 1.888], [3.777, 4.451, 1.888], [-2.518, 7.121, 1.888], [1.259, 8.011, 1.888], [-1.259, 1.78, 3.147], [2.518, 2.67, 3.147], [-1.259, 5.341, 3.147], [2.518, 6.231, 3.147], [-3.777, 5.341, 3.147], [0.0, 6.231, 3.147], [1.259, 1.78, 3.147], [0.0, 9.792, 3.147], [1.259, 5.341, 3.147], [0.0, 2.67, 3.147], [-1.259, 8.902, 3.147], [-2.518, 6.231, 3.147], [-2.515, 7.122, 4.401], [-1.258, 8.013, 4.405], [3.779, 4.45, 4.404], [-2.516, 3.563, 4.407], [2.521, 3.561, 4.404], [1.263, 4.451, 4.408], [0.007, 3.559, 4.404], [0.002, 0.0, 4.403], [0.002, 7.124, 4.408], [-1.252, 4.448, 4.404], [1.26, 8.015, 4.404], [-3.774, 8.009, 4.404], [2.519, 2.672, 5.662], [1.262, 5.342, 5.66], [-1.256, 8.901, 5.663], [2.52, 6.232, 5.663], [-1.257, 1.781, 5.661], [0.006, 6.232, 5.662], [-1.251, 5.339, 5.661], [0.003, 9.793, 5.661], [1.262, 1.779, 5.66], [-3.772, 5.34, 5.665], [-2.511, 6.231, 5.658], [0.004, 2.67, 5.659], [-1.252, 8.012, 6.92], [2.522, 3.562, 6.92], [-3.77, 8.013, 6.916], [3.78, 4.454, 6.919], [1.265, 8.011, 6.92], [-5.03, 7.123, 6.919], [1.263, 4.454, 6.917], [0.006, 7.12, 6.917], [-1.253, 4.449, 6.917], [0.007, 3.558, 6.917], [-2.512, 3.559, 6.92], [-2.511, 7.12, 6.916], [-1.253, 8.906, 8.176], [0.006, 9.788, 8.174], [2.526, 2.667, 8.178], [0.008, 6.229, 8.178], [1.269, 1.785, 8.173], [0.01, 2.664, 8.174], [-3.771, 5.346, 8.176], [1.266, 5.345, 8.178], [-2.511, 6.227, 8.174], [-1.25, 1.787, 8.179], [2.524, 6.228, 8.18], [-1.25, 5.344, 8.174], [-1.253, 7.993, 9.404], [2.526, 3.58, 9.407], [0.009, 0.018, 9.401], [0.008, 7.144, 9.404], [-3.767, 7.992, 9.396], [-2.51, 7.14, 9.402], [1.266, 7.999, 9.407], [-2.511, 3.583, 9.406], [0.008, 3.578, 9.402], [3.787, 4.432, 9.406], [1.264, 4.432, 9.406], [-1.249, 4.432, 9.405], [-1.251, 8.581, 10.324], [0.008, 10.112, 10.32], [1.278, 1.472, 10.307], [0.005, 6.547, 10.32], [2.514, 2.983, 10.324], [1.262, 8.587, 10.329], [-2.507, 6.552, 10.322], [2.528, 6.548, 10.322], [0.005, 2.982, 10.317], [-1.244, 5.026, 10.321], [1.26, 5.031, 10.319], [3.799, 5.029, 10.321], [-0.342, 6.489, 13.068], [-3.77, 7.704, 13.081], [-2.531, 5.76, 13.504], [0.875, 4.641, 13.692], [4.193, 3.482, 13.698], [-1.642, 8.239, 14.522], [0.098, 2.284, 14.562], [1.611, 7.062, 14.58], [2.563, 4.149, 15.492], [-0.846, 5.322, 15.557], [-4.113, 6.479, 15.566], [1.71, 1.664, 16.372], [-0.018, 7.604, 16.392], [-1.672, 2.842, 16.302], [0.495, 3.627, 16.948], [-1.18, 9.59, 16.962], [-2.875, 4.786, 16.991], [-0.369, 1.182, 17.839], [-2.064, 7.09, 17.84], [1.301, 5.906, 17.839], [2.141, 2.951, 18.81], [0.455, 8.886, 18.819], [-1.208, 4.129, 18.809], [-3.7, 7.787, 19.686], [-0.345, 6.597, 19.684], [3.014, 5.415, 19.678], [0.848, 4.627, 20.28], [4.203, 3.444, 20.282], [-2.51, 5.809, 20.28], [0.04, 2.34, 21.151], [-1.639, 8.274, 21.151], [1.718, 7.084, 21.153], [2.556, 4.118, 22.124], [-4.157, 6.494, 22.125], [-0.8, 5.306, 22.127], [1.689, 1.66, 22.998], [0.008, 7.597, 22.996], [-1.669, 2.841, 22.998], [0.495, 3.63, 23.594], [-1.181, 9.57, 23.599], [-2.86, 4.82, 23.591], [-0.365, 1.163, 24.471], [-2.051, 7.105, 24.469], [1.297, 5.92, 24.46], [2.145, 2.943, 25.439], [0.475, 8.9, 25.439], [-1.222, 4.128, 25.438], [-3.695, 7.784, 26.329], [-0.335, 6.626, 26.318], [3.005, 5.385, 26.288], [0.827, 4.64, 26.887], [4.209, 3.44, 26.975], [-2.48, 5.822, 26.91]]}, "structure_relaxed_in_r2scan": {"lattice_angstrom": [[5.035, 3.561, 0.0], [-5.035, 7.121, 0.0], [0.819, 1.049, 43.19]], "species": ["Ti", "Ti", "Ti", "Ti", "Ti", "Ti", "Si", "Si", "Si", "Si", "Si", "H", "H", "H", "H", "H", "H", "H", "H", "H", "H", "H", "H", "C", "C", "C", "C", "C", "C", "C", "C", "C", "C", "C", "C", "C", "C", "C", "C", "C", "C", "C", "C", "C", "C", "C", "C", "C", "C", "C", "C", "C", "C", "C", "C", "C", "C", "C", "C", "C", "C", "C", "C", "C", "C", "C", "C", "C", "C", "C", "C", "C", "C", "C", "C", "C", "C", "C", "C", "C", "C", "C", "C", "C", "C", "C", "C", "C", "C", "C", "C", "C", "C", "C", "C", "C", "C", "C", "C", "C", "C", "C", "C", "C", "C", "C", "C", "C", "C", "C", "C", "C", "C", "C", "C", "C", "C", "C", "C", "C", "C", "C", "C", "C", "C", "C", "C", "C", "C", "C", "C", "C", "C", "C", "C", "C", "C", "C", "C", "C", "C", "C", "C", "C", "C", "C", "C", "C", "C", "C", "C", "C", "C", "C", "C", "C", "C", "C", "C", "C", "C", "C", "C", "C", "C", "C", "C", "C", "C", "C", "C", "C", "C", "C", "C", "C", "C", "C", "C", "C", "C", "C", "C", "C", "C", "C", "C", "C", "C", "C", "C", "C", "C", "C", "C", "C", "C", "C", "C", "C", "C", "C", "C", "C", "C", "C", "C", "C", "C", "C", "C", "C", "C", "C", "C", "H", "H", "H", "H", "H", "H", "H", "H", "H", "H", "H", "H", "Si", "Si", "Si", "Si", "Si", "Ti", "Ti", "Ti", "Ti", "Ti", "Ti", "Si", "Si", "Si", "Si", "Si", "Si", "Ti", "Ti", "Ti", "Ti", "Ti", "Ti", "Si", "Si", "Si", "Si", "Si", "Si", "Ti", "Ti", "Ti", "Ti", "Ti", "Ti", "Si", "Si", "Si", "Si", "Si", "Si", "Ti", "Ti", "Ti", "Ti", "Ti", "Ti", "Si", "Si", "Si", "Si", "Si", "Si"], "cartesian_positions_angstrom": [[-0.792, 1.318, -15.563], [0.932, 6.056, -15.578], [-2.443, 7.278, -15.51], [1.634, 3.009, -14.552], [0.128, 8.934, -14.528], [-1.639, 4.225, -14.532], [-0.839, 6.554, -13.676], [0.889, 0.598, -13.661], [2.515, 5.256, -13.452], [1.278, 7.194, -13.082], [-0.34, 2.463, -13.081], [1.26, 4.765, -10.327], [2.507, 6.808, -10.326], [-2.522, 6.804, -10.328], [2.512, 3.24, -10.333], [-0.0, 10.369, -10.327], [1.256, 8.329, -10.331], [-1.254, 8.324, -10.33], [0.005, 6.803, -10.332], [1.246, 1.212, -10.331], [-1.258, 4.767, -10.335], [-0.002, 3.252, -10.326], [3.774, 4.773, -10.331], [2.516, 2.648, -9.416], [2.511, 6.213, -9.412], [1.258, 5.359, -9.412], [-0.001, 9.772, -9.414], [-1.258, 8.919, -9.416], [-2.519, 6.21, -9.412], [-3.777, 5.361, -9.414], [1.252, 1.801, -9.413], [-1.264, 1.802, -9.413], [0.002, 6.213, -9.414], [-1.257, 5.358, -9.416], [-0.004, 2.654, -9.411], [-2.517, 3.564, -8.182], [-3.776, 8.008, -8.184], [5.037, 3.565, -8.184], [1.261, 4.446, -8.181], [1.259, 8.01, -8.184], [-2.516, 7.126, -8.182], [-1.256, 4.447, -8.182], [-1.256, 8.007, -8.185], [2.52, 3.562, -8.186], [3.777, 4.45, -8.183], [0.004, 3.565, -8.181], [0.002, 7.124, -8.182], [1.261, 1.78, -6.923], [2.518, 6.231, -6.919], [0.001, 9.792, -6.922], [1.263, 5.34, -6.921], [-1.256, 5.34, -6.922], [-1.255, 8.901, -6.924], [2.52, 2.668, -6.924], [-2.516, 6.23, -6.92], [1.259, 8.902, -6.921], [0.001, 2.671, -6.92], [3.777, 5.344, -6.921], [0.003, 6.23, -6.92], [-2.516, 3.562, -5.662], [2.518, 3.562, -5.665], [5.037, 3.563, -5.666], [1.261, 0.889, -5.664], [-2.514, 7.123, -5.662], [-1.258, 4.452, -5.662], [0.003, 7.122, -5.662], [-1.255, 8.011, -5.666], [1.26, 4.453, -5.663], [3.777, 4.451, -5.664], [0.002, 3.563, -5.661], [1.261, 8.011, -5.663], [-2.514, 6.231, -4.405], [2.523, 6.23, -4.405], [0.003, 9.793, -4.408], [0.004, 6.23, -4.404], [2.521, 2.67, -4.406], [0.005, 2.669, -4.404], [1.264, 5.344, -4.406], [-1.255, 8.904, -4.407], [-3.773, 5.344, -4.406], [-1.255, 5.344, -4.405], [1.263, 1.782, -4.406], [-1.253, 1.784, -4.406], [-2.518, 7.121, -3.147], [1.259, 8.011, -3.147], [2.518, 3.561, -3.147], [-3.777, 8.011, -3.147], [0.0, 3.561, -3.147], [3.777, 4.451, -3.147], [0.0, 7.121, -3.147], [-1.259, 4.451, -3.147], [0.0, 0.0, -3.147], [-1.259, 8.011, -3.147], [-2.518, 3.561, -3.147], [1.259, 4.451, -3.147], [-1.259, 8.902, -1.888], [-2.518, 6.231, -1.888], [3.777, 5.341, -1.888], [2.518, 2.67, -1.888], [1.259, 5.341, -1.888], [0.0, 2.67, -1.888], [-3.777, 5.341, -1.888], [0.0, 6.231, -1.888], [1.259, 1.78, -1.888], [0.0, 9.792, -1.888], [-1.259, 5.341, -1.888], [2.518, 6.231, -1.888], [0.0, 0.0, -0.629], [-1.259, 8.011, -0.629], [0.0, 3.561, -0.629], [3.777, 4.451, -0.629], [-2.518, 3.561, -0.629], [1.259, 4.451, -0.629], [-2.518, 7.121, -0.629], [1.259, 8.011, -0.629], [2.518, 3.561, -0.629], [1.259, 0.89, -0.629], [0.0, 7.121, -0.629], [-1.259, 4.451, -0.629], [1.259, 1.78, 0.629], [0.0, 9.792, 0.629], [1.259, 5.341, 0.629], [0.0, 2.67, 0.629], [-1.259, 5.341, 0.629], [2.518, 6.231, 0.629], [-1.259, 8.902, 0.629], [-2.518, 6.231, 0.629], [-1.259, 1.78, 0.629], [2.518, 2.67, 0.629], [-3.777, 5.341, 0.629], [0.0, 6.231, 0.629], [2.518, 3.561, 1.888], [1.259, 0.89, 1.888], [-2.518, 3.561, 1.888], [1.259, 4.451, 1.888], [0.0, 7.121, 1.888], [-1.259, 4.451, 1.888], [0.0, 0.0, 1.888], [-1.259, 8.011, 1.888], [0.0, 3.561, 1.888], [3.777, 4.451, 1.888], [-2.518, 7.121, 1.888], [1.259, 8.011, 1.888], [-1.259, 1.78, 3.147], [2.518, 2.67, 3.147], [-1.259, 5.341, 3.147], [2.518, 6.231, 3.147], [-3.777, 5.341, 3.147], [0.0, 6.231, 3.147], [1.259, 1.78, 3.147], [0.0, 9.792, 3.147], [1.259, 5.341, 3.147], [0.0, 2.67, 3.147], [-1.259, 8.902, 3.147], [-2.518, 6.231, 3.147], [-2.513, 7.124, 4.405], [-1.256, 8.01, 4.403], [3.78, 4.449, 4.406], [-2.518, 3.564, 4.406], [2.521, 3.562, 4.406], [1.26, 4.45, 4.405], [-0.0, 3.562, 4.404], [0.006, 0.002, 4.406], [0.001, 7.124, 4.404], [-1.259, 4.449, 4.404], [1.259, 8.01, 4.403], [-3.771, 8.011, 4.406], [2.518, 2.67, 5.662], [1.262, 5.343, 5.664], [-1.258, 8.902, 5.663], [2.523, 6.23, 5.663], [-1.257, 1.778, 5.664], [0.004, 6.234, 5.662], [-1.254, 5.344, 5.661], [0.003, 9.79, 5.664], [1.261, 1.782, 5.662], [-3.774, 5.34, 5.663], [-2.516, 6.232, 5.663], [0.001, 2.667, 5.663], [-1.254, 8.009, 6.924], [2.522, 3.558, 6.923], [-3.772, 8.012, 6.921], [3.785, 4.447, 6.923], [1.264, 8.008, 6.925], [-5.028, 7.118, 6.922], [1.266, 4.451, 6.921], [0.006, 7.12, 6.922], [-1.255, 4.452, 6.921], [0.005, 3.56, 6.922], [-2.512, 3.559, 6.924], [-2.514, 7.12, 6.923], [-1.257, 8.905, 8.188], [0.005, 9.786, 8.185], [2.52, 2.668, 8.185], [0.004, 6.227, 8.183], [1.263, 1.785, 8.184], [0.004, 2.669, 8.188], [-3.771, 5.342, 8.185], [1.264, 5.344, 8.185], [-2.515, 6.228, 8.183], [-1.253, 1.781, 8.187], [2.524, 6.226, 8.186], [-1.256, 5.347, 8.181], [-1.254, 7.99, 9.419], [2.524, 3.578, 9.417], [0.01, 0.016, 9.418], [0.006, 7.141, 9.41], [-3.771, 7.993, 9.412], [-2.514, 7.14, 9.414], [1.264, 7.99, 9.415], [-2.51, 3.578, 9.417], [0.005, 3.583, 9.418], [3.783, 4.427, 9.418], [1.268, 4.432, 9.418], [-1.254, 4.436, 9.413], [-1.255, 8.576, 10.342], [0.008, 10.107, 10.336], [1.268, 1.463, 10.33], [0.004, 6.545, 10.326], [2.525, 2.986, 10.333], [1.266, 8.574, 10.338], [-2.52, 6.548, 10.331], [2.522, 6.548, 10.334], [0.006, 2.988, 10.334], [-1.244, 5.028, 10.33], [1.268, 5.026, 10.333], [3.782, 5.018, 10.335], [-0.358, 6.485, 13.137], [-3.775, 7.653, 13.142], [-2.538, 5.716, 13.512], [0.87, 4.618, 13.724], [4.179, 3.453, 13.739], [-1.659, 8.246, 14.596], [0.111, 2.272, 14.59], [1.613, 7.027, 14.615], [2.574, 4.173, 15.571], [-0.813, 5.337, 15.622], [-4.123, 6.516, 15.644], [1.712, 1.685, 16.421], [-0.005, 7.626, 16.428], [-1.664, 2.863, 16.348], [0.491, 3.624, 16.999], [-1.181, 9.577, 17.016], [-2.867, 4.789, 17.025], [-0.376, 1.179, 17.836], [-2.068, 7.089, 17.834], [1.3, 5.906, 17.837], [2.141, 2.957, 18.858], [0.461, 8.883, 18.862], [-1.212, 4.127, 18.855], [-3.7, 7.786, 19.688], [-0.346, 6.595, 19.684], [3.015, 5.408, 19.683], [0.85, 4.643, 20.29], [4.209, 3.452, 20.291], [-2.507, 5.82, 20.287], [0.046, 2.358, 21.114], [-1.635, 8.285, 21.119], [1.724, 7.098, 21.118], [2.562, 4.13, 22.135], [-4.146, 6.508, 22.14], [-0.798, 5.321, 22.141], [1.689, 1.674, 22.966], [0.013, 7.608, 22.964], [-1.669, 2.851, 22.97], [0.494, 3.628, 23.572], [-1.182, 9.564, 23.57], [-2.861, 4.816, 23.57], [-0.373, 1.159, 24.401], [-2.054, 7.11, 24.396], [1.297, 5.916, 24.394], [2.139, 2.935, 25.42], [0.461, 8.891, 25.418], [-1.228, 4.119, 25.421], [-3.705, 7.774, 26.255], [-0.342, 6.607, 26.24], [3.007, 5.38, 26.228], [0.835, 4.657, 26.825], [4.21, 3.455, 26.906], [-2.485, 5.836, 26.834]]}}, {"contact_face": "(100)", "contact_strains_percent": [0.9, -2.0], "area_angstrom2": 35.9, "formula": "C128H16Si16Ti14", "electron_barrier_eV": 4.56, "hole_barrier_eV": 0.74, "interface_energy_J_per_m2": 1.49, "k_mesh": [6, 6, 1], "largest_force_eV_per_angstrom": 0.214, "relaxation_settled": true, "thickest_mixed_layer_angstrom": 0.0, "contact_atoms": 30, "contact_atoms_over_3.6_angstrom_from_the_semiconductors": 28, "structure_from_the_learned_potential": {"lattice_angstrom": [[5.035, 3.561, 0.0], [-5.035, 3.561, 0.0], [2.358, 1.498, 36.717]], "species": ["Ti", "Ti", "Si", "Si", "Si", "Si", "Ti", "H", "H", "H", "H", "H", "H", "H", "H", "C", "C", "C", "C", "C", "C", "C", "C", "C", "C", "C", "C", "C", "C", "C", "C", "C", "C", "C", "C", "C", "C", "C", "C", "C", "C", "C", "C", "C", "C", "C", "C", "C", "C", "C", "C", "C", "C", "C", "C", "C", "C", "C", "C", "C", "C", "C", "C", "C", "C", "C", "C", "C", "C", "C", "C", "C", "C", "C", "C", "C", "C", "C", "C", "C", "C", "C", "C", "C", "C", "C", "C", "C", "C", "C", "C", "C", "C", "C", "C", "C", "C", "C", "C", "C", "C", "C", "C", "C", "C", "C", "C", "C", "C", "C", "C", "C", "C", "C", "C", "C", "C", "C", "C", "C", "C", "C", "C", "C", "C", "C", "C", "C", "C", "C", "C", "C", "C", "C", "C", "C", "C", "C", "C", "C", "C", "C", "C", "H", "H", "H", "H", "H", "H", "H", "H", "Ti", "Si", "Si", "Si", "Si", "Ti", "Ti", "Ti", "Ti", "Si", "Si", "Si", "Si", "Ti", "Ti", "Ti", "Ti", "Si", "Si", "Si", "Si", "Ti", "Ti"], "cartesian_positions_angstrom": [[-0.017, 1.551, -14.591], [-0.019, 5.131, -14.588], [-2.415, 5.051, -13.646], [2.626, 5.192, -13.64], [1.238, 3.345, -13.066], [-3.948, 3.34, -13.035], [3.728, 3.33, -12.407], [-1.255, 1.216, -10.345], [1.273, 1.212, -10.338], [-2.525, 3.246, -10.333], [-1.257, 4.758, -10.336], [1.255, 4.775, -10.338], [2.477, 3.274, -10.321], [0.022, 3.247, -10.33], [0.047, 6.83, -10.32], [-1.256, 5.363, -9.419], [-2.519, 2.658, -9.412], [1.261, 1.797, -9.414], [0.007, 2.655, -9.412], [-1.258, 1.809, -9.408], [2.517, 2.651, -9.406], [1.264, 5.359, -9.414], [0.006, 6.212, -9.403], [3.779, 4.454, -8.181], [-1.258, 4.449, -8.183], [0.0, 0.008, -8.18], [-2.518, 3.564, -8.179], [0.003, 3.567, -8.182], [2.521, 3.568, -8.181], [-3.775, 4.451, -8.178], [1.262, 4.453, -8.18], [0.002, 2.675, -6.923], [-1.257, 1.783, -6.917], [-1.256, 5.34, -6.92], [-2.518, 2.673, -6.919], [1.26, 5.34, -6.918], [0.002, 6.234, -6.92], [1.259, 1.78, -6.916], [2.519, 2.67, -6.922], [0.001, 3.557, -5.66], [0.0, 0.002, -5.662], [-1.257, 4.448, -5.664], [1.26, 4.449, -5.663], [3.776, 4.45, -5.661], [-2.517, 3.559, -5.66], [2.518, 3.558, -5.662], [-3.774, 4.45, -5.66], [0.0, 6.231, -4.406], [0.0, 2.67, -4.402], [-1.259, 1.781, -4.404], [-1.259, 5.34, -4.406], [-2.518, 2.671, -4.403], [1.26, 5.34, -4.406], [2.517, 2.669, -4.404], [1.257, 1.78, -4.403], [-2.518, 3.561, -3.147], [1.259, 4.451, -3.147], [0.0, 0.0, -3.147], [-1.259, 4.451, -3.147], [0.0, 3.561, -3.147], [-1.259, 0.89, -3.147], [2.518, 3.561, -3.147], [1.259, 0.89, -3.147], [-1.259, 5.341, -1.888], [-2.518, 2.67, -1.888], [1.259, 1.78, -1.888], [0.0, 6.231, -1.888], [1.259, 5.341, -1.888], [0.0, 2.67, -1.888], [-1.259, 1.78, -1.888], [2.518, 2.67, -1.888], [0.0, 0.0, -0.629], [-1.259, 4.451, -0.629], [2.518, 3.561, -0.629], [1.259, 0.89, -0.629], [-2.518, 3.561, -0.629], [1.259, 4.451, -0.629], [0.0, 3.561, -0.629], [-1.259, 0.89, -0.629], [1.259, 1.78, 0.629], [0.0, 6.231, 0.629], [-1.259, 1.78, 0.629], [2.518, 2.67, 0.629], [-1.259, 5.341, 0.629], [-2.518, 2.67, 0.629], [1.259, 5.341, 0.629], [0.0, 2.67, 0.629], [2.518, 3.561, 1.888], [1.259, 0.89, 1.888], [0.0, 3.561, 1.888], [-1.259, 0.89, 1.888], [0.0, 0.0, 1.888], [-1.259, 4.451, 1.888], [-2.518, 3.561, 1.888], [1.259, 4.451, 1.888], [-1.259, 1.78, 3.147], [2.518, 2.67, 3.147], [1.259, 5.341, 3.147], [0.0, 2.67, 3.147], [1.259, 1.78, 3.147], [0.0, 6.231, 3.147], [-1.259, 5.341, 3.147], [-2.518, 2.67, 3.147], [1.258, 4.453, 4.406], [3.777, 4.451, 4.404], [0.0, 3.561, 4.404], [-2.52, 3.562, 4.403], [2.517, 3.561, 4.404], [-1.26, 4.45, 4.405], [-3.778, 4.452, 4.402], [-0.0, 0.0, 4.404], [-0.003, 2.671, 5.661], [1.26, 5.344, 5.663], [-2.516, 2.672, 5.661], [2.517, 2.668, 5.66], [-1.26, 1.78, 5.66], [-0.002, 6.229, 5.658], [-1.26, 5.34, 5.662], [1.256, 1.782, 5.658], [-3.776, 4.452, 6.914], [1.257, 4.454, 6.92], [3.777, 4.451, 6.918], [-2.519, 3.56, 6.918], [0.002, 7.12, 6.912], [-1.259, 4.45, 6.919], [0.0, 3.56, 6.918], [2.515, 3.562, 6.916], [-1.26, 1.785, 8.178], [-1.261, 5.343, 8.18], [-2.517, 2.671, 8.178], [1.259, 5.35, 8.176], [-0.004, 6.226, 8.169], [1.258, 1.783, 8.173], [0.001, 2.668, 8.178], [2.517, 2.666, 8.175], [-0.0, 0.02, 9.392], [-1.259, 4.428, 9.406], [2.516, 3.582, 9.402], [-3.777, 4.432, 9.402], [1.258, 4.435, 9.406], [0.001, 3.579, 9.408], [3.777, 4.432, 9.413], [-2.519, 3.579, 9.41], [0.021, 6.53, 10.31], [2.461, 2.952, 10.317], [-1.256, 1.48, 10.329], [0.002, 2.984, 10.324], [-2.522, 2.99, 10.331], [1.26, 5.027, 10.324], [1.248, 1.458, 10.324], [-1.25, 5.015, 10.343], [3.567, 3.071, 12.405], [-4.107, 3.06, 13.033], [1.085, 3.06, 13.062], [-2.568, 4.771, 13.634], [2.461, 4.914, 13.646], [-0.176, 1.27, 14.584], [-0.177, 4.846, 14.586], [2.315, 3.055, 15.548], [-2.742, 3.061, 15.553], [-0.114, 3.059, 16.402], [-0.117, 6.62, 16.414], [-1.576, 1.278, 16.992], [-1.573, 4.84, 16.994], [1.039, 4.837, 17.87], [1.038, 1.278, 17.87], [3.554, 3.059, 18.843], [-1.481, 3.054, 18.844], [0.942, 3.058, 19.72], [-4.093, 3.059, 19.72], [2.404, 4.839, 20.313], [-2.633, 4.839, 20.298], [-0.224, 4.836, 21.161], [-0.201, 1.278, 21.167]]}, "structure_relaxed_in_r2scan": {"lattice_angstrom": [[5.035, 3.561, 0.0], [-5.035, 3.561, 0.0], [2.359, 1.532, 36.646]], "species": ["Ti", "Ti", "Si", "Si", "Si", "Si", "Ti", "H", "H", "H", "H", "H", "H", "H", "H", "C", "C", "C", "C", "C", "C", "C", "C", "C", "C", "C", "C", "C", "C", "C", "C", "C", "C", "C", "C", "C", "C", "C", "C", "C", "C", "C", "C", "C", "C", "C", "C", "C", "C", "C", "C", "C", "C", "C", "C", "C", "C", "C", "C", "C", "C", "C", "C", "C", "C", "C", "C", "C", "C", "C", "C", "C", "C", "C", "C", "C", "C", "C", "C", "C", "C", "C", "C", "C", "C", "C", "C", "C", "C", "C", "C", "C", "C", "C", "C", "C", "C", "C", "C", "C", "C", "C", "C", "C", "C", "C", "C", "C", "C", "C", "C", "C", "C", "C", "C", "C", "C", "C", "C", "C", "C", "C", "C", "C", "C", "C", "C", "C", "C", "C", "C", "C", "C", "C", "C", "C", "C", "C", "C", "C", "C", "C", "C", "H", "H", "H", "H", "H", "H", "H", "H", "Ti", "Si", "Si", "Si", "Si", "Ti", "Ti", "Ti", "Ti", "Si", "Si", "Si", "Si", "Ti", "Ti", "Ti", "Ti", "Si", "Si", "Si", "Si", "Ti", "Ti"], "cartesian_positions_angstrom": [[-0.044, 1.525, -14.562], [-0.045, 5.109, -14.559], [-2.412, 5.018, -13.587], [2.63, 5.177, -13.58], [1.244, 3.32, -13.051], [-3.943, 3.317, -13.012], [3.764, 3.307, -12.421], [-1.257, 1.245, -10.351], [1.261, 1.214, -10.343], [-2.517, 3.238, -10.34], [-1.251, 4.759, -10.327], [1.262, 4.786, -10.339], [2.484, 3.248, -10.331], [0.006, 3.237, -10.344], [0.036, 6.816, -10.332], [-1.256, 5.361, -9.412], [-2.514, 2.659, -9.415], [1.26, 1.798, -9.419], [0.005, 2.658, -9.419], [-1.255, 1.813, -9.409], [2.519, 2.65, -9.404], [1.264, 5.365, -9.413], [0.002, 6.212, -9.41], [3.776, 4.452, -8.186], [-1.256, 4.446, -8.182], [-0.0, 0.007, -8.186], [-2.516, 3.567, -8.181], [0.002, 3.564, -8.184], [2.516, 3.57, -8.183], [-3.775, 4.449, -8.185], [1.257, 4.452, -8.183], [0.001, 2.673, -6.923], [-1.259, 1.785, -6.923], [-1.26, 5.343, -6.924], [-2.52, 2.673, -6.921], [1.256, 5.343, -6.921], [-0.002, 6.234, -6.924], [1.259, 1.78, -6.924], [2.516, 2.673, -6.924], [-0.002, 3.56, -5.664], [-0.004, 0.003, -5.665], [-1.258, 4.454, -5.665], [1.256, 4.451, -5.664], [3.773, 4.456, -5.665], [-2.518, 3.564, -5.664], [2.517, 3.562, -5.667], [-3.779, 4.452, -5.666], [-0.001, 6.231, -4.407], [-0.004, 2.672, -4.405], [-1.262, 1.781, -4.405], [-1.263, 5.344, -4.406], [-2.519, 2.673, -4.407], [1.259, 5.341, -4.406], [2.512, 2.672, -4.408], [1.254, 1.78, -4.406], [-2.518, 3.561, -3.147], [1.259, 4.451, -3.147], [0.0, 0.0, -3.147], [-1.259, 4.451, -3.147], [0.0, 3.561, -3.147], [-1.259, 0.89, -3.147], [2.518, 3.561, -3.147], [1.259, 0.89, -3.147], [-1.259, 5.341, -1.888], [-2.518, 2.67, -1.888], [1.259, 1.78, -1.888], [0.0, 6.231, -1.888], [1.259, 5.341, -1.888], [0.0, 2.67, -1.888], [-1.259, 1.78, -1.888], [2.518, 2.67, -1.888], [0.0, 0.0, -0.629], [-1.259, 4.451, -0.629], [2.518, 3.561, -0.629], [1.259, 0.89, -0.629], [-2.518, 3.561, -0.629], [1.259, 4.451, -0.629], [0.0, 3.561, -0.629], [-1.259, 0.89, -0.629], [1.259, 1.78, 0.629], [0.0, 6.231, 0.629], [-1.259, 1.78, 0.629], [2.518, 2.67, 0.629], [-1.259, 5.341, 0.629], [-2.518, 2.67, 0.629], [1.259, 5.341, 0.629], [0.0, 2.67, 0.629], [2.518, 3.561, 1.888], [1.259, 0.89, 1.888], [0.0, 3.561, 1.888], [-1.259, 0.89, 1.888], [0.0, 0.0, 1.888], [-1.259, 4.451, 1.888], [-2.518, 3.561, 1.888], [1.259, 4.451, 1.888], [-1.259, 1.78, 3.147], [2.518, 2.67, 3.147], [1.259, 5.341, 3.147], [0.0, 2.67, 3.147], [1.259, 1.78, 3.147], [0.0, 6.231, 3.147], [-1.259, 5.341, 3.147], [-2.518, 2.67, 3.147], [1.259, 4.452, 4.41], [3.779, 4.452, 4.408], [-0.001, 3.56, 4.408], [-2.518, 3.558, 4.407], [2.52, 3.561, 4.408], [-1.261, 4.452, 4.408], [-3.775, 4.452, 4.408], [0.001, 0.0, 4.405], [0.004, 2.67, 5.669], [1.26, 5.343, 5.668], [-2.516, 2.672, 5.668], [2.52, 2.67, 5.669], [-1.257, 1.781, 5.667], [0.001, 6.235, 5.666], [-1.255, 5.339, 5.67], [1.263, 1.777, 5.668], [-3.773, 4.45, 6.927], [1.269, 4.45, 6.923], [3.784, 4.451, 6.925], [-2.512, 3.56, 6.927], [0.005, 7.118, 6.928], [-1.252, 4.449, 6.928], [0.008, 3.561, 6.927], [2.528, 3.558, 6.93], [-1.251, 1.787, 8.183], [-1.249, 5.338, 8.192], [-2.51, 2.666, 8.186], [1.268, 5.343, 8.184], [0.007, 6.223, 8.187], [1.265, 1.782, 8.188], [0.008, 2.665, 8.186], [2.527, 2.659, 8.188], [0.009, 0.019, 9.407], [-1.248, 4.424, 9.42], [2.528, 3.582, 9.41], [-3.769, 4.433, 9.42], [1.266, 4.432, 9.415], [0.011, 3.576, 9.416], [3.787, 4.433, 9.416], [-2.51, 3.579, 9.418], [0.043, 6.542, 10.33], [2.494, 2.973, 10.333], [-1.243, 1.478, 10.332], [0.012, 2.994, 10.338], [-2.504, 2.997, 10.34], [1.268, 5.018, 10.337], [1.266, 1.45, 10.347], [-1.246, 4.995, 10.359], [3.612, 3.086, 12.429], [-4.095, 3.076, 13.021], [1.091, 3.068, 13.058], [-2.557, 4.772, 13.587], [2.467, 4.932, 13.592], [-0.201, 1.279, 14.57], [-0.197, 4.863, 14.566], [2.32, 3.072, 15.539], [-2.771, 3.07, 15.576], [-0.11, 3.072, 16.377], [-0.116, 6.63, 16.408], [-1.553, 1.294, 16.992], [-1.555, 4.847, 16.988], [1.059, 4.851, 17.808], [1.055, 1.289, 17.807], [3.572, 3.069, 18.849], [-1.46, 3.07, 18.848], [0.963, 3.073, 19.664], [-4.074, 3.066, 19.667], [2.406, 4.851, 20.278], [-2.636, 4.848, 20.248], [-0.256, 4.848, 21.08], [-0.2, 1.291, 21.116]]}}], "notes_on_the_results": {"notes": ["at hole barriers under 0.59 eV the Fermi level is inside r²SCAN's own valence band, whose holes may hold the barrier up", "the search could add or remove atoms at the chemical potentials given, as if from a reservoir, and the interface energy includes what that gained; had the two crystals been their only source, with pure elements left over, the same cells would give 1.64 J/m², or less if those elements reacted in turn"]}, "run_times": ["structure search with the learned potential PET-MAD, 3 runs (160 to 280 atoms): 1,356 to 1,884 s each on 16 vCPUs (AMD EPYC, Intel Xeon).", "r²SCAN relaxation in our DFT code, 3 runs (160 to 280 atoms): 135 to 298 s each on 16 vCPUs (AMD EPYC, Intel Xeon).", "r²SCAN single point in our DFT code, 3 runs (160 to 280 atoms): 507 to 891 s each on 16 vCPUs (AMD EPYC, Intel Xeon)."]}